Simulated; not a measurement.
{"formula": "Ge", "crystal": "Ge", "space_group": "Fd-3m", "property": "how much a point defect lowers the lattice thermal conductivity", "of": {"defect": "Zn on Ge's site", "site": "8a (0.125, 0.125, 0.125)", "charge": -2, "unpaired_electrons": 0, "guest's_distance_from_that_site_in_r²SCAN_Å": 0.0, "masses_amu": {"Zn": 65.4, "Ge": 72.6}, "1e20_per_cm3_as_percent_of_the_atoms": 0.23}, "series": ["Defects on Ge's site in Ge, at a charge of −2, as scatterers of heat", "Zn on Ge's site in Ge, at each charge, as a scatterer of heat", "Zn on Ge's site in different crystals, at a charge of −2, as a scatterer of heat"], "method": {"programs": "VASP 6.6.1 for the forces, phono3py 4.13 for three-phonon scattering and the Boltzmann equation, FourPhonon 1.3 for four-phonon scattering, and our own scripts for the sum over the three lowest branches, isotope scattering (by Tamura's formula), relaxations, force constants and T-matrix", "steps": ["The defect's spin and starting structure were taken from a separate search of ours in VASP, among several structures.", "It was relaxed in r²SCAN in supercells of 64 and 216 sites, and from r²SCAN's structure in HSE06 and in PBEsol in 64, each at that method's own lattice constants, in a uniform background charge. Since one k-point can distort a defect in the small supercell, r²SCAN relaxed it there with 4 symmetric ones, and the force that one alone then leaves was taken out of the other two methods' relaxations. Its distances and stretching constants are given for the large supercell in r²SCAN, and for the small one in the other two.", "In each of those, force constants were calculated for the guest and its first neighbours, and for any far-moved or spin-bearing atoms and their neighbours, by moves of ±0.02 Å, with symmetry used for equivalent atoms. In r²SCAN's small supercell that was done for the nearest 17 atoms, out to about the second neighbours, and every method takes the outer ones' part from there. HSE06 and PBEsol take the change from the small supercell to the large one from r²SCAN. Further out, to about 11 Å, the change in the force constants comes from the defect's strain and the pure crystal's third-order constants.", "Each phonon's rate of scattering is the T-matrix's, which holds to all orders for one defect in an endless crystal (after Mingo and others, 2010). It's averaged over the defect's orientations, multiplied by the concentration, and added to the phonon's other rates. A rate that is given for a frequency is a weighted mean over the phonons within about 12% of it, each scaled to it as the fourth power (or within about 20% and as the square, for the pure crystal's). So near a sharp resonance it can be far from the rate at that very frequency. Mass and bonds interfere, so their separate parts don't add up to the whole. A resonance here is a frequency at which one scattering channel's phase shift rises through an odd multiple of π/2, where that channel scatters as strongly as it can. It may be sharp or very broad, and is counted only if the shift goes on by at least 0.1π before it falls back. The shifts are found with the crystal's spectrum smoothed over about 0.2% of its highest frequency, so a resonance that needs a sharper feature of that spectrum, such as a flat band's edge, isn't counted. In 200 tests on coarser grids of frequencies and wavevectors, 96% gave the same result within 3%. In the others the lowest resonance moved by up to 60%, or was found on only one grid.", "The pure crystal was relaxed in each method, at 0 K and with no thermal expansion. HSE06's was relaxed in r²SCAN with the hybrid's change in the forces and stress added, as found in a supercell of 64 atoms.", "Its harmonic force constants come from moving each atom by ±0.02 Å, in r²SCAN in a supercell of 216 atoms. HSE06's and PBEsol's are those, plus the method's own difference from r²SCAN in 64 atoms. Each supercell has one k-point, away from Γ, and a cutoff of 420 eV. The host's Ge has its d shell in the PAW core.", "Its third- and fourth-order constants were fitted to the forces in small, randomly shaken supercells, in r²SCAN and in PBEsol. HSE06 has no fit of its own. It takes r²SCAN's, with the third order multiplied by 1.01, the ratio of the two methods' cubic forces in one shaken supercell.", "The conductivity is the lattice's alone, with three-phonon, four-phonon and natural isotope scattering, and is a mean over directions unless one is named. Relaxation times were summed over a mesh of 29,791 wavevectors, except in the three lowest branches, which our own script summed over 6,000 distinct ones that crowd towards Γ. There the three- and four-phonon rates are interpolated, with the three-phonon ones near Γ calculated on meshes two and four times as fine. For longer waves than were calculated, both are taken to fall as the square of the frequency. What the full solution of the Boltzmann equation adds to the relaxation times' result was taken from a mesh of 9,261 wavevectors, and the tunnelling between branches was added."], "known_error": "This method missed our pass mark against measurements at 300 K. For 11 impurities that give few free carriers, r²SCAN's added thermal resistivity is typically off by a factor of 1.6, either way, where the mark was 1.5. The worst three are off by 2.5 to 3, and the conductivity itself typically by 22%. Of 21 pairs of their samples that differ clearly, 15 are in the right order. A twelfth impurity gave no result. It's much worse for dopants that give free carriers. For five in Si, 3C-SiC and GaN, the measured added resistivity is typically four times r²SCAN's, and can be far more, probably because the carriers' own scattering is left out. So these values aren't those of a crystal with that many free carriers. The change in the force constants is cut off beyond the nearest atoms, in every method alike. Against r²SCAN's own forces for a frozen sound wave, on ten dopants, that put the bonds' part of the scattering off by about 10% in the middle of the acoustic band, and by a typical factor of 1.5 (2.7 at worst) at the lowest frequencies tested, either way. Against published calculations of 12 defects, r²SCAN's added resistivity is within 40% for nine. For three shallow dopants it's about two to four times smaller than theirs, which we haven't explained."}, "results": {"r²SCAN": {"mean_conductivity_at_300_K_without_free_carriers_W_per_m_K": {"pure": 57.9, "1e17 per cm³": 57.9, "1e18 per cm³": 57.7, "1e19 per cm³": 55.6, "1e20 per cm³": 44.5, "1e21 per cm³": 23.4}, "defects_per_cm3_that_lower_it_by": {"a tenth": 3e+19, "half": 5.5e+20}, "with_1e20_defects_per_cm3": {"fall_at_300_K_percent": 23, "added_thermal_resistivity_at_300_K_m_K_per_kW": 5.2, "conductivity_at_300_K_with_part_of_the_scattering_W_per_m_K": {"the change of mass alone": 57.7, "the change of the bonds alone": 43.7}, "other_conductivities_W_per_m_K": {"at 200 K": {"pure": 90.7, "with_defects": 64.4}, "at 400 K": {"pure": 42.4, "with_defects": 34.2}, "at 600 K": {"pure": 27.0, "with_defects": 23.2}, "with boundaries that limit free paths to 20 nm, at 300 K": {"pure": 8.64, "with_defects": 7.53}, "with boundaries that limit free paths to 100 nm, at 300 K": {"pure": 19.9, "with_defects": 15.5}, "with boundaries that limit free paths to 1000 nm, at 300 K": {"pure": 37.5, "with_defects": 27.6}}, "below_which_half_of_the_heat_is_carried_by_relaxation_times_at_300_K": {"frequency_THz": {"pure": 1.7}, "free_path_nm": {"pure": 270}}, "mean_scattering_rates_of_phonons_at_300_K_per_ns": {"0.5 THz": {"by_the_defects": 0.023, "by_their_mass_alone": 0.00011, "by_their_bonds_alone": 0.023, "in_the_pure_crystal": 0.72}, "1 THz": {"by_the_defects": 0.41, "by_their_mass_alone": 0.0019, "by_their_bonds_alone": 0.41, "in_the_pure_crystal": 3.2}, "1.5 THz": {"by_the_defects": 3.0, "by_their_mass_alone": 0.013, "by_their_bonds_alone": 3.1, "in_the_pure_crystal": 8.7}, "2 THz": {"by_the_defects": 34, "by_their_mass_alone": 0.11, "by_their_bonds_alone": 41, "in_the_pure_crystal": 21}, "3 THz": {"by_the_defects": 31, "by_their_mass_alone": 0.36, "by_their_bonds_alone": 34, "in_the_pure_crystal": 58}, "4 THz": {"by_the_defects": 5.9, "by_their_mass_alone": 0.18, "by_their_bonds_alone": 6.2, "in_the_pure_crystal": 55}}}, "lowest_resonance": "none up to 5 THz, below which over 90% of the pure crystal's heat is carried", "the_guest's_neighbours": [{"to": "4 Ge", "distance_Å": 2.38, "stretching_constant_eV_per_Å2": 6.3}], "Ge's_neighbours_in_the_pure_crystal": [{"to": "4 Ge", "distance_Å": 2.46, "stretching_constant_eV_per_Å2": 6.8}], "principal_stiffnesses_against_moving_that_atom_alone_eV_per_Å2": {"Zn": [8.7, 8.7, 8.7], "Ge in the pure crystal": [11.7, 11.7, 11.7]}}, "HSE06": {"mean_conductivity_at_300_K_without_free_carriers_W_per_m_K": {"pure": 63.6, "1e17 per cm³": 63.6, "1e18 per cm³": 63.3, "1e19 per cm³": 60.5, "1e20 per cm³": 47.0, "1e21 per cm³": 23.8}, "defects_per_cm3_that_lower_it_by": {"a tenth": 2.3e+19, "half": 4.5e+20}, "with_1e20_defects_per_cm3": {"fall_at_300_K_percent": 26, "added_thermal_resistivity_at_300_K_m_K_per_kW": 5.6, "conductivity_at_300_K_with_part_of_the_scattering_W_per_m_K": {"the change of mass alone": 63.4, "the change of the bonds alone": 46.2}, "other_conductivities_W_per_m_K": {"at 200 K": {"pure": 99.6, "with_defects": 67.7}, "at 400 K": {"pure": 46.5, "with_defects": 36.2}, "at 600 K": {"pure": 29.7, "with_defects": 24.7}, "with boundaries that limit free paths to 20 nm, at 300 K": {"pure": 8.86, "with_defects": 7.54}, "with boundaries that limit free paths to 100 nm, at 300 K": {"pure": 20.7, "with_defects": 15.5}, "with boundaries that limit free paths to 1000 nm, at 300 K": {"pure": 39.8, "with_defects": 27.8}}, "below_which_half_of_the_heat_is_carried_by_relaxation_times_at_300_K": {"frequency_THz": {"pure": 1.7}, "free_path_nm": {"pure": 320}}, "mean_scattering_rates_of_phonons_at_300_K_per_ns": {"0.5 THz": {"by_the_defects": 0.025, "by_their_mass_alone": 0.0001, "by_their_bonds_alone": 0.025, "in_the_pure_crystal": 0.64}, "1 THz": {"by_the_defects": 0.45, "by_their_mass_alone": 0.0019, "by_their_bonds_alone": 0.45, "in_the_pure_crystal": 2.8}, "1.5 THz": {"by_the_defects": 3.3, "by_their_mass_alone": 0.013, "by_their_bonds_alone": 3.5, "in_the_pure_crystal": 8.0}, "2 THz": {"by_the_defects": 44, "by_their_mass_alone": 0.099, "by_their_bonds_alone": 53, "in_the_pure_crystal": 18}, "3 THz": {"by_the_defects": 37, "by_their_mass_alone": 0.38, "by_their_bonds_alone": 40, "in_the_pure_crystal": 58}, "4 THz": {"by_the_defects": 9.8, "by_their_mass_alone": 0.24, "by_their_bonds_alone": 10, "in_the_pure_crystal": 53}}}, "lowest_resonance": "none up to 5 THz, below which over 90% of the pure crystal's heat is carried", "the_guest's_neighbours": [{"to": "4 Ge", "distance_Å": 2.39, "stretching_constant_eV_per_Å2": 6.4}], "Ge's_neighbours_in_the_pure_crystal": [{"to": "4 Ge", "distance_Å": 2.46, "stretching_constant_eV_per_Å2": 7.2}], "principal_stiffnesses_against_moving_that_atom_alone_eV_per_Å2": {"Zn": [8.7, 8.7, 8.7], "Ge in the pure crystal": [12.1, 12.1, 12.1]}}, "PBEsol": {"mean_conductivity_at_300_K_without_free_carriers_W_per_m_K": {"pure": 48.4, "1e17 per cm³": 48.4, "1e18 per cm³": 48.2, "1e19 per cm³": 46.2, "1e20 per cm³": 36.6, "1e21 per cm³": 19.4}, "defects_per_cm3_that_lower_it_by": {"a tenth": 2.6e+19, "half": 5.2e+20}, "with_1e20_defects_per_cm3": {"fall_at_300_K_percent": 24, "added_thermal_resistivity_at_300_K_m_K_per_kW": 6.7, "conductivity_at_300_K_with_part_of_the_scattering_W_per_m_K": {"the change of mass alone": 48.3, "the change of the bonds alone": 36.1}, "other_conductivities_W_per_m_K": {"at 200 K": {"pure": 77.1, "with_defects": 53.5}, "at 400 K": {"pure": 35.0, "with_defects": 27.9}, "at 600 K": {"pure": 21.8, "with_defects": 18.5}, "with boundaries that limit free paths to 20 nm, at 300 K": {"pure": 7.3, "with_defects": 6.28}, "with boundaries that limit free paths to 100 nm, at 300 K": {"pure": 16.0, "with_defects": 12.3}, "with boundaries that limit free paths to 1000 nm, at 300 K": {"pure": 30.3, "with_defects": 21.7}}, "below_which_half_of_the_heat_is_carried_by_relaxation_times_at_300_K": {"frequency_THz": {"pure": 1.4}, "free_path_nm": {"pure": 370}}, "mean_scattering_rates_of_phonons_at_300_K_per_ns": {"0.5 THz": {"by_the_defects": 0.039, "by_their_mass_alone": 0.00014, "by_their_bonds_alone": 0.039, "in_the_pure_crystal": 0.77}, "1 THz": {"by_the_defects": 0.75, "by_their_mass_alone": 0.0026, "by_their_bonds_alone": 0.76, "in_the_pure_crystal": 3.5}, "1.5 THz": {"by_the_defects": 9.3, "by_their_mass_alone": 0.023, "by_their_bonds_alone": 10, "in_the_pure_crystal": 12}, "2 THz": {"by_the_defects": 62, "by_their_mass_alone": 0.19, "by_their_bonds_alone": 67, "in_the_pure_crystal": 34}, "3 THz": {"by_the_defects": 38, "by_their_mass_alone": 0.39, "by_their_bonds_alone": 40, "in_the_pure_crystal": 80}, "4 THz": {"by_the_defects": 2.5, "by_their_mass_alone": 0.09, "by_their_bonds_alone": 2.8, "in_the_pure_crystal": 99}}}, "lowest_resonance": "none up to 4.3 THz, below which over 90% of the pure crystal's heat is carried", "the_guest's_neighbours": [{"to": "4 Ge", "distance_Å": 2.38, "stretching_constant_eV_per_Å2": 6.3}], "Ge's_neighbours_in_the_pure_crystal": [{"to": "4 Ge", "distance_Å": 2.47, "stretching_constant_eV_per_Å2": 6.6}], "principal_stiffnesses_against_moving_that_atom_alone_eV_per_Å2": {"Zn": [8.5, 8.5, 8.5], "Ge in the pure crystal": [10.9, 10.9, 10.9]}}}, "agreement": "At 300 K, 1e20 of these defects per cm³ lower the mean conductivity by 23% in r²SCAN, 26% in HSE06 and 24% in PBEsol. So the methods roughly agree on the added resistivity, whose largest value is 1.28 times the smallest. Beside that of the Ge that it replaces, the guest's mean stiffness is 25% lower in r²SCAN, 28% lower in HSE06 and 22% lower in PBEsol. In every method the change of the bonds alone scatters more than that of mass. None of them has a resonance in the range that was searched.", "structure": {"host": {"cell_in_Å": {"r²SCAN": {"a": 5.68}, "HSE06": {"a": 5.675}, "PBEsol": {"a": 5.701}}, "sites_in_r²SCAN": [["Ge", "8a", 0.125, 0.125, 0.125]], "origin_choice": 2, "starting_structure": "a measured one from the Crystallography Open Database"}, "the_guest's_place_in_r²SCAN_as_fractions_of_the_cell": [0.125, 0.125, 0.125], "nearby_atoms_in_r²SCAN_in_Å_from_the_guest_with_x_along_a_and_y_in_the_plane_of_a_and_b": [["Zn", 0.0, 0.0, 0.0], ["Ge", 1.37, -1.37, 1.38], ["Ge", 1.37, 1.38, -1.37], ["Ge", -1.38, 1.38, 1.38], ["Ge", -1.38, -1.37, -1.37], ["Ge", -0.04, 2.83, 2.83], ["Ge", -0.04, -2.83, -2.83], ["Ge", -2.83, -2.83, -0.04], ["Ge", -2.83, 0.04, 2.83], ["Ge", 2.83, 2.83, -0.04], ["Ge", 2.83, 0.04, -2.83], ["Ge", 0.04, 2.83, -2.83], ["Ge", -2.83, -0.04, -2.83], ["Ge", -2.83, 2.83, 0.04], ["Ge", 0.04, -2.83, 2.83], ["Ge", 2.83, -2.83, 0.04], ["Ge", 2.83, -0.04, 2.83]]}, "notes": {"on all the methods": ["These values are for this defect alone, spread at random, with no clusters or precipitates. The higher concentrations may be far more than the crystal can dissolve.", "A charged defect comes with free carriers or with other defects that balance its charge, and their own scattering is left out, as is any heat that carriers conduct. For a shallow dopant, the free carriers can scatter more than the dopant does.", "Spin–orbit coupling is left out.", "In r²SCAN, the added resistivity at 1e20 per cm³ changes by 1.8% without the finest mesh of wavevectors, by relaxation times, and by 1.1% if the second neighbours' own force constants come from the strain alone.", "The pure crystal's band gap closes, or nearly so, at Γ in PBEsol. The supercells' k-points avoid Γ, and have a gap.", "The pure crystal's own force constants and scattering rates were calculated once beforehand, in 178 core-hours, which the runs below leave out.", "VASP prints its BRMIX warning once in a charged cell's first, rough run, since that starts from neutral atoms' density. That one is harmless."], "on r²SCAN": ["Left free, it lost some of the symmetry of r²SCAN's structure in the small supercell, but gained only 2 meV by that. The single k-point lacks that symmetry too and is the likely cause, so it was relaxed again with the symmetry held, and that is the structure used."], "on PBEsol": ["Its highest filled level lies only 0.36 eV below the lowest empty one of that spin. The force constants are sensitive to that gap, and phonons may also scatter by exciting the electrons, which is left out."]}, "run_times": ["r²SCAN relaxation in VASP, 3 runs (64 to 216 atoms): 384 to 2,097 s each on 32 vCPUs (AMD EPYC).", "r²SCAN relaxation in VASP (64 atoms): 198 s on 16 vCPUs (AMD EPYC).", "r²SCAN force constants in VASP (64 atoms): 576 s on 16 vCPUs (AMD EPYC).", "the change in the force constants, and the supercell's stability, 4 runs: 1 to 2 s each on 4 vCPUs (AMD EPYC, Intel Xeon).", "r²SCAN force constants in VASP, 2 runs (216 atoms): 1,646 to 1,664 s each on 32 vCPUs (AMD EPYC).", "the T-matrix, and the Boltzmann equation in phono3py, 3 runs: 272 to 286 s each on 16 vCPUs (AMD EPYC, Intel Xeon).", "the scattering's phase shifts, for any resonances, 3 runs: 93 to 131 s each on 16 vCPUs (AMD EPYC, Intel Xeon).", "HSE06 relaxation in VASP (64 atoms): 633 s on 16 vCPUs (Intel Xeon).", "HSE06 force constants in VASP (64 atoms): 1,007 s on 16 vCPUs (Intel Xeon).", "PBEsol relaxation in VASP (64 atoms): 90 s on 16 vCPUs (AMD EPYC).", "PBEsol force constants in VASP (64 atoms): 173 s on 16 vCPUs (Intel Xeon)."]}